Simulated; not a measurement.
{"formula": "ZrSi", "space_group": "Pnma", "property": "relaxed structure and ground state", "method": {"name": "r²SCAN+rVV10", "program": "dft", "in_general": "The crystal is relaxed with density functional theory in a plane-wave PAW code, using r²SCAN+rVV10, with spin. That is r²SCAN, a meta-GGA functional, with the nonlocal rVV10 term for dispersion forces. DFT starts from a learned potential's guess (PET-MAD or PET-OMat) where that lies near the starting structure, and from the starting structure too where the guess goes far. A few collinear magnetic orders are tried wherever a moment survives, and the relaxation keeps the starting symmetry unless such an order lowers it. All this is at 0 K, for perfectly ordered crystals, without zero-point energy, spin–orbit coupling or a Hubbard U."}, "values": {"volume_Å3_per_atom": 17.56, "density_g_per_cm3": 5.64, "formation_energy_eV_per_atom": -1.003, "cohesive_energy_eV_per_atom": 6.4, "band_gap_eV": 0.0, "magnetic_order": "none"}, "structure": {"cell": {"a": 6.99, "b": 3.787, "c": 5.308}, "sites": [["Zr", "4c", 0.1755, 0.25, 0.1249], ["Si", "4c", 0.0428, 0.25, 0.6371]], "relaxed_in": "r²SCAN+rVV10", "starting_structure": "a calculated one from the Materials Project", "before_relaxation": {"space_group": "Pnma", "cell": {"a": 7.007, "b": 3.793, "c": 5.317}, "sites": [["Zr", "4c", 0.1752, 0.25, 0.1246], ["Si", "4c", 0.0427, 0.25, 0.6369]]}}, "notes_on_the_results": {"notes": ["Relaxed ZrSi: space group Pnma, 8 atoms in the primitive cell, 17.56 Å³ per atom, 5.64 g/cm³", "Neighbours: Zr has 7 Si at 2.73 to 2.92 Å and 6 Zr (2 at 3.37 and 4 at 3.42 Å). Si has 2 Si at 2.46 Å (101° apart) and 7 Zr at 2.73 to 2.92 Å.", "Formation energy: −1.003 eV per atom, from ω-Zr (space group P6/mmm, lower in r²SCAN+rVV10 than its usual form) and Si (space group Fd-3m).", "Cohesive energy: 6.40 eV per atom, from free atoms. The elements' own are Zr 5.98, Si 4.82. The calculated values leave out spin–orbit coupling, which lowers the cohesive energy of this crystal by 0.06 eV per atom, to 6.34. That estimate has only the changes in the elements' own cohesive energies.", "Magnetism: no moments. No lower state came from starting with parallel spins.", "Band gap (r²SCAN+rVV10): none, as the valence and conduction bands overlap, by at least 0.65 eV. The density of states at the Fermi level, averaged over about 0.1 eV, is 0.22 per eV per atom."]}, "run_times": {"this_calculation": ["r²SCAN+rVV10 single point, 5 runs (8 atoms): from 5 s (240 k-points, light settings) to 10 s (240 k-points, spin-polarised, light settings) on 4 vCPUs, summing to 41 s.", "r²SCAN+rVV10 relaxation (8 atoms, 280 k-points, 6 steps): 9 s on 16 vCPUs (Intel Xeon).", "r²SCAN+rVV10 single point with band energies, 2 runs (8 atoms, 320 k-points): 8 s (bands at 852 k-points) and 16 s (bands at 282 k-points) on 16 vCPUs.", "r²SCAN+rVV10 single point with band energies, 2 runs (8 atoms, 320 k-points): 10 s (bands at 10 k-points) and 12 s (bands at 30 k-points) on 4 vCPUs (AMD EPYC).", "Together these used 13 vCPU-minutes."]}}